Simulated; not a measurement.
{"formula": "FeRu6Al5", "space_group": "Cmmm", "property": "relaxed structure and formation energy", "method": {"name": "r²SCAN", "program": "dft", "known_error": "On magnetic metals in our tests, it missed measured formation enthalpies by 0.08 eV per atom and volumes by 2% on average. Its competing phases and elements may have used any of our builds. Put on one zero, their energies agreed within 0.13 meV per atom in nine of ten, but about one magnetic run in fifty ended in another state."}, "notes": ["A learned potential took the relaxation's first steps, and DFT finished it. No distortion of lower symmetry was looked for, except any that an order of spins or orbitals brings, so the crystal may be unstable against one.", "The hull is built from a list of measured and predicted phases of these elements, in the same method. Most of those were relaxed by a learned potential and then loosely by DFT, which in a few left the potential's cell as it was.", "In our tests the cohesive energies of 22 transition metals missed by 0.4 eV per atom on average, and a compound carries its elements' errors in proportion.", "The states at the Fermi level are averaged over about 0.1 eV.", "A label such as Ru1 counts that element's sites, in the structure's order.", "The formation energy is relative to ferromagnetic bcc Fe, hcp Ru and fcc Al.", "Our list of phases has no other structure of this formula, so none was compared.", "r²SCAN puts the magnetic metals Cr, Fe and Co too low in energy beside many of their compounds, so one that has been made can seem unstable, most of all where that element is among its competing phases. In our tests, the formation energies of CoSb, Co₂P, Zr₂Co, HfCo₂, FeGe, FeSi and Cr₃Si lay about 0.1 to 0.2 eV per atom above measured ones, but those of Pt's alloys with Cr or Fe (CrPt₃, FePt, FePt₃ and Fe₃Pt) lay about as far below.", "r²SCAN can give a metal moments that are too large, or that the real one lacks, and can choose the wrong order."], "values": {"formation_energy_eV_per_atom": -0.611, "energy_above_hull_meV_per_atom": 4, "cohesive_energy_eV_per_atom": 5.64, "band_gap_eV": 0.0, "states_at_fermi_level_per_eV_per_atom": 0.65, "unenhanced_sommerfeld_coefficient_mJ_per_K2_per_mol_of_atoms": 1.54, "density_g_per_cm3": 8.38, "volume_Å3_per_atom": 13.17, "magnetic_order": "antiferromagnetic", "kind_of_order_is_decided_in_this_method": true, "net_moment_μB_per_formula_unit": 0.0, "dimensions_of_bonding": 3, "is_polar": false, "nearest_neighbours_Å": {"Fe–Ru": 2.56, "Ru–Al": 2.56}, "neighbours": {"Fe": "8 Ru at 2.56 Å and 6 Al (2 at 2.97 and 4 at 2.98 Å)", "Ru1": "2 Fe at 2.56 Å, 6 Al (2 at 2.57, 2 at 2.58 and 2 at 2.59 Å) and 6 Ru (1 at 2.93, 4 at 2.96 and 1 at 3.02 Å)", "Ru2": "1 Fe at 2.56 Å, 7 Al (1 at 2.56, 5 at 2.58 and 1 at 2.60 Å) and 6 Ru at 2.96 to 3.01 Å", "Al1": "8 Ru (4 at 2.56 and 4 at 2.59 Å), 4 Al at 2.97 Å and 2 Fe at 2.97 Å", "Al2": "8 Ru (2 at 2.57 and 6 at 2.58 Å), 4 Al (2 at 2.96 and 2 at 2.97 Å) and 2 Fe at 2.98 Å", "Al3": "8 Ru (6 at 2.58 and 2 at 2.60 Å) and 6 Al (4 at 2.97 and 2 at 2.99 Å)"}, "lowest_mixture_of_other_formulas": [{"formula": "FeRu4Al3", "space_group": "P4/mmm", "share_of_atoms": 0.667, "formation_energy_eV_per_atom": -0.566, "structure_is_by_analogy": true}, {"formula": "RuAl", "space_group": "Pm-3m", "share_of_atoms": 0.333, "formation_energy_eV_per_atom": -0.712, "structure_is_from": "the Materials Project"}], "energy_above_that_mixture_meV_per_atom": 4}, "structure": {"cell": {"a": 4.208, "b": 12.625, "c": 5.95}, "sites": [["Fe", "2a", 0, 0, 0], ["Ru", "4l", 0, 0.5, 0.2463], ["Ru", "8n", 0, 0.1649, 0.2498], ["Al", "2d", 0, 0, 0.5], ["Al", "4i", 0, 0.3324, 0], ["Al", "4j", 0, 0.3342, 0.5]], "relaxed_in": "r²SCAN", "before_relaxation": {"source": "a guess, made by putting other elements into another crystal's structure, and relaxing or resizing it with learned potentials", "space_group": "Cmmm", "cell": {"a": 4.211, "b": 12.632, "c": 5.961}, "sites": [["Fe", "2a", 0, 0, 0], ["Ru", "4l", 0, 0.5, 0.2478], ["Ru", "8n", 0, 0.1656, 0.2496], ["Al", "2d", 0, 0, 0.5], ["Al", "4i", 0, 0.3328, 0], ["Al", "4j", 0, 0.3338, 0.5]]}}, "notes_on_the_results": {"notes": ["The relaxed crystal is itself among the listed phases, one built by analogy with a form of URu₆Al₅."]}, "run_times": {"relaxation_and_ground_state": ["The learned potential PET-OMat, first guess at the structure, which DFT may not use (12 atoms): 11 s on 4 vCPUs (AMD EPYC).", "r²SCAN single point, 2 runs (12 atoms): 12 s (72 k-points, spin-polarised) and 15 s (320 k-points, light settings) on 4 vCPUs (AMD EPYC).", "r²SCAN single point, 11 runs (spin-polarised): from 8 s (12 atoms, 320 k-points, light settings) to 32 s (24 atoms, 288 k-points) on 16 vCPUs (AMD EPYC), summing to 3.0 min.", "r²SCAN relaxation, 3 runs (spin-polarised): from 14 s (12 atoms, 270 k-points, 5 steps) to 42 s (24 atoms, 150 k-points, 4 steps) on 16 vCPUs (AMD EPYC), summing to 73 s.", "r²SCAN single point with band energies (24 atoms, 288 k-points, bands at 127 k-points, spin-polarised): 47 s on 16 vCPUs (AMD EPYC).", "Together these used 82 vCPU-minutes."]}}